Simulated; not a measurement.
{"formula": "Ag7Au5", "space_group": "Pmm2", "property": "optical response and colour of a metal", "method": {"name": "r²SCAN", "program": "dft", "known_error": "In our tests on 21 metals, its reflectance near 633 nm missed the measured one by 4 percentage points in the median, but by 19 to 28 in copper, TiN and AuAl₂, and in an earlier test by 38 in VN."}, "notes": ["The spectrum is that of independent particles, without local fields or spin–orbit coupling. The free electrons' damping isn't calculated, but taken as 0.1 eV. The transitions between bands are smeared by 0.1 eV, and their lifetimes, which would smooth peaks and dips, are left out.", "A reflectance is a flat surface's at normal incidence, and the colour is that of its mirror reflection in daylight. They and ε are means over polarisations. The film is free-standing and has that mean ε, and the sunlight is AM1.5G. The sphere is far smaller than the wavelength, and a value for a range is a mean over photon energy.", "r²SCAN puts the filled d bands of Ag and Au too high, so any transitions from them begin too low, in a true metal by some tenths of an eV.", "The lowest plasmon is taken as the first energy at which ε₁ rises through zero with an ε₂ under 2, or under 5 if that zero is sharp."], "values": {"unscreened_plasma_energy_of_free_electrons_eV": 7.99, "least_unscreened_plasma_energy_over_polarisations_eV": 7.48, "polarisation_of_plasmon_and_onset": "along a", "lowest_plasmon_eV": null, "interband_onset_eV": null, "reflectance_percent": {"450 nm": 46, "550 nm": 91, "633 nm": 95, "650 nm": 95}, "permittivity_at_633_nm": {"ε1": -15, "ε2": 1.8}, "interband_ε2": {"0.5 eV": 64, "0.75 eV": 18, "1 eV": 7.5, "1.25 eV": 3.7, "1.5 eV": 2.1, "2 eV": 0.91, "3 eV": 4.1, "5 eV": 4.3}, "plasmonic_quality_−ε1/ε2_at_633_nm": 8.5, "colour_CIELAB": {"L*": 95, "a*": -8, "b*": 33, "C*": 34}, "sunlight_absorbed_by_an_opaque_piece_percent": 14, "daylight_through_a_10_nm_film_percent": 64, "width_of_hyperbolic_range_eV": 0.0, "absorption_of_a_small_sphere_in_water_um2_per_um3": {"400 to 700 nm": 43, "700 to 1350 nm": 0.65}, "mean_interband_ε2_from_800_to_2500_nm": 14}, "structure": {"cell": {"a": 2.9, "b": 8.716, "c": 8.24}, "sites": [["Ag", "1a", 0, 0, 0], ["Ag", "1a", 0, 0, 0.4961], ["Ag", "1d", 0.5, 0.5, 0.2456], ["Ag", "2g", 0, 0.3346, 0.4986], ["Ag", "2h", 0.5, 0.1634, 0.7467], ["Au", "1d", 0.5, 0.5, 0.7459], ["Au", "2g", 0, 0.3306, 0.9955], ["Au", "2h", 0.5, 0.1697, 0.25]], "relaxed_in": "r²SCAN", "starting_structure": "a calculated one from the Alexandria database"}, "ground_state": {"method": "r²SCAN", "program": "dft", "energy_above_hull_meV_per_atom": 23, "magnetic_order": "none"}, "notes_on_the_results": {"notes": ["The free electrons' plasma energy is 7.99 eV (8.7 along a, 7.5 along b and 7.7 along c). The plasmon is given for light polarised along a, where the crystal conducts best. That polarisation's ε₁ first rises through zero at 3.22 eV, but with an ε₂ of 5.2 that is too damped to count as a plasmon. That polarisation has no plasmon up to 23 eV.", "Up to 8 eV, the mean ε₂ of the transitions between bands has a local peak of 6.8 at 3.6 eV. For light polarised along a, the ε₂ of the transitions between bands is already over 1 at 0.3 eV, the lowest energy that is looked at, so no onset is given. But it falls under 1 higher up. Counting only energies below 5 eV, it stays there longest from 1.27 eV, and that stretch ends at 2.37 eV.", "At 633 nm, depending on the polarisation, it reflects 96% along a, 94% along b and 94% along c, a contrast of 2 points.", "Between 0.5 and 5 eV, a small sphere of it in water absorbs with its most prominent peak at 2.59 eV, where its cross-section for each volume is 113 μm² per μm³ and ε is −3.9 + 2.2i. The sphere's plasmon needs ε₁ near −3.5 and a small ε₂.", "From 3.13 eV to 3.21 eV, ε₁ is negative for one polarisation and positive for another, and that is the widest of several such stretches. But to count as hyperbolic it has to be larger in size than ε₂ in both, and no such range is 0.05 eV wide. Within that stretch it comes nearest at 3.17 eV, where ε is −0.17 + 5.0i along a, 0.10 + 5.2i along b and 0.17 + 5.0i along c."]}, "run_times": {"this_property": ["r²SCAN single point with independent-particle optics (12 atoms, 288 k-points, 144-point k-mesh for the optics, 180 bands, k·p interpolation between the k-points): 5.9 min on 4 vCPUs (Intel Xeon)."]}}